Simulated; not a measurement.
{"formula": "SrZn2Sb2", "space_group": "P-3m1", "property": "point defect", "of": {"defect": "Sr vacancy"}, "method": {"name": "r²SCAN+rVV10 supercell at one k-point, searched from several starting structures in PBEsol, corrected for its size, and set against HSE06's band edges", "program": "VASP 6.6.1, with our DFT code for the band edges and the permittivity, and pydefect 0.10.1 for the correction", "known_error": "This sort of defect wasn't checked systematically, but donors' levels deeper than 0.1 eV were 0.4 eV from measured ones on average, and anion vacancies' 0.6 eV; formation energies were 0.5 eV off for Schottky and Frenkel pairs, nearly all in halides, and a like calculation of neutral oxygen vacancies was 0.8 eV off; those tests had no host whose gap r²SCAN closes."}, "notes": ["Charges from +2 to −2 were calculated, in a supercell of 50 atoms whose images lie 10.9 Å apart. There, at one mean-value k-point, away from Γ, VASP relaxed nine defect structures with PBEsol, and then, with r²SCAN+rVV10, the best at each charge that the defect held. A relaxation stops, often at its first step in the second functional, once it is predicted to gain under 4 meV more in the first or 8 meV in the second, and that gain is counted. One that runs out of steps may have up to 50 meV left. The size correction (after Kumagai and Oba) uses a static permittivity of 18 to 21 by axis, from our DFT code's perturbation theory with r²SCAN. That functional gives this crystal next to no gap, so the permittivity is a rough one, from a coarse k-mesh that avoids the points of high symmetry.", "At a charge of 0 or above, the vacancy's holes can bond the anions around it in many ways. So further starting structures brought those anions together, or moved one towards the empty site. The most promising new structures, if any, were also relaxed in r²SCAN+rVV10, and count where it finds them clearly lower. A still lower one isn't ruled out."], "caution": "Some of these results are doubtful; see the notes after them.", "values": {"host_band_gap_eV": 0.38, "stable_charges": [0, -1, -2], "transition_levels": [{"charges": "0/-1", "above_valence_band_eV": 0.01, "below_conduction_band_eV": 0.36, "kind": "shallow acceptor"}, {"charges": "-1/-2", "above_valence_band_eV": 0.05, "below_conduction_band_eV": 0.33, "kind": "shallow acceptor"}], "formation_energy_with_fermi_level_at_valence_band_top_eV": {"0": 0.79, "-1": 0.8, "-2": 0.85}, "formation_energy_with_fermi_level_in_mid_gap_eV": 0.47, "growth_for_these_energies": {"favours_the_defect": "most", "chemical_potentials_from_elements_at_0_K_eV": {"Sr": -2.74}, "in_equilibrium_with": ["solid ZnSb from the Materials Project"]}, "opposite_growth": {"chemical_potentials_from_elements_at_0_K_eV": {"Sr": -2.19}, "in_equilibrium_with": ["solid Sr₄Zn₅₁ from the Materials Project", "solid Sr₂ZnSb₂ (structure by analogy)"], "adds_to_formation_energy_eV": 0.56}}, "structure": {"cell": {"a": 4.486, "c": 7.684}, "sites": [["Sr", "1a", 0, 0, 0], ["Zn", "2d", "1/3", "2/3", 0.3669], ["Sb", "2d", "1/3", "2/3", 0.729]], "relaxed_in": "r²SCAN+rVV10", "starting_structure": "a measured one from the Crystallography Open Database"}, "ground_state": {"method": "r²SCAN+rVV10", "program": "our DFT code", "energy_above_hull_meV_per_atom": 0, "magnetic_order": "none"}, "notes_on_the_results": {"notes": ["Aligned by the mean electrostatic potential, HSE06's valence-band top lies 0.15 eV below r²SCAN+rVV10's, and its conduction-band bottom 0.25 eV above r²SCAN+rVV10's, whose bands overlap by 0.02 eV with the supercell's settings. Since its bands meet or nearly do, r²SCAN+rVV10's edges needn't be the same states as HSE06's, so whatever rests on them is rough. Spin–orbit coupling is left out, and may narrow that gap by up to a few tenths of an eV. Unless it is said below, a deep level stays put while those edges move, so its depth changes by that edge's shift.", "The level (0/−1) is shallow: no deeper state of its hole was found by a search that began in PBEsol, and a hydrogen-like model with a calculated band mass of 0.33 free-electron masses binds it by roughly 0.013 eV. The level (−1/−2) is shallow: no deeper state of its hole was found by a search that began in PBEsol, and a hydrogen-like model with a calculated band mass of 0.33 free-electron masses binds it by roughly 0.05 eV.", "At a charge of −2, its 6 nearest Sb (at first 3.32 Å away) move about 0.1 Å inwards, and its 6 nearest Zn (at first 3.83 Å away) move by under 0.05 Å on average.", "With so narrow a gap in r²SCAN the bands are far from parabolic, so the band mass is rough, and so is a shallow level's depth.", "The remaining notes are on the crystal's structure and ground state.", "Learned potentials relaxed some other structures of this formula and put them higher, and DFT didn't calculate them, so one may still be lower.", "The ground state's bands, in r²SCAN+rVV10, touch or overlap only slightly, and that functional can close a real gap."]}, "run_times": {"this_property": ["Our DFT code, r²SCAN single point, 2 runs (5 atoms): 6 s (75 k-points) and 9 s (847 k-points) on 4 vCPUs (AMD EPYC).", "Our DFT code, r²SCAN single point with band energies, 2 runs (5 atoms, 375 k-points): 7 s (bands at 9 k-points) and 15 s (bands at 203 k-points) on 4 vCPUs (AMD EPYC).", "Our DFT code, r²SCAN single point with band energies (5 atoms, 375 k-points, bands at 679 k-points): 8 s on 16 vCPUs (AMD EPYC).", "Our DFT code, HSE06 single point with band energies, 4 runs (5 atoms, 144 k-points): from 32 s (bands at 1 k-point) to 52 s (bands at 4 k-points) on 16 vCPUs (AMD EPYC), summing to 3.0 min.", "Our DFT code, r²SCAN single point with band energies (5 atoms, 196 k-points, bands at 4 k-points): 6 s on 4 vCPUs (AMD EPYC).", "Our DFT code, r²SCAN DFPT permittivity and Born charges with their ground state (5 atoms, 75 k-points): 2.4 min on 4 vCPUs (AMD EPYC).", "Our DFT code, r²SCAN DFPT Γ-point phonons with their ground state (5 atoms, 75 k-points): 4.7 min on 4 vCPUs (AMD EPYC).", "pydefect, finite-size charge corrections, 5 runs: 2 to 3 s each on 4 vCPUs (AMD EPYC), summing to 11 s.", "Its runs, timed or not, include those on the perfect crystal, and any on an element, but not those behind its hull of competing phases."]}}